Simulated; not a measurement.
{"formula": "Ba2PbO3", "space_group": "P-1", "property": "relaxed structure and formation energy", "method": {"name": "r²SCAN", "program": "dft", "known_error": "On oxides and halides in our tests, it missed measured formation enthalpies by 0.07 eV per atom and volumes by 1% on average. Its competing phases and elements may have used any of our builds. Put on one zero, their energies agreed within 0.13 meV per atom in nine of ten, but about one magnetic run in fifty ended in another state."}, "notes": ["A learned potential took the relaxation's first steps, and DFT finished it. No distortion of lower symmetry was looked for, except any that an order of spins or orbitals brings, so the crystal may be unstable against one.", "The values with spin–orbit coupling rest on a further run, with no atom moved. All the others leave it out. In our tests on four compounds of Pb, formation energies lay 0.12 eV per atom below measured enthalpies on average without the coupling, and 0.03 below with it.", "The hull is built from a list of measured and predicted phases of these elements, in the same method. Most of those were relaxed by a learned potential and then loosely by DFT, which in a few left the potential's cell as it was.", "Without spin–orbit coupling, which lowers free atoms of Tl, Pb, Bi and Po, the cohesive energy is too high.", "A label such as Ba1 counts that element's sites, in the structure's order.", "The formation energy is relative to bcc Ba, fcc Pb and O₂ molecules.", "Our list of phases has no other structure of this formula, so none was compared.", "The gap in r²SCAN is typically 20 to 30% too narrow, by our tests."], "values": {"formation_energy_eV_per_atom": -2.275, "energy_above_hull_meV_per_atom": 42, "cohesive_energy_eV_per_atom": 4.84, "band_gap_eV": 3.0, "gap_is_direct": false, "least_direct_gap_eV": 3.1, "density_g_per_cm3": 6.54, "volume_Å3_per_atom": 22.42, "magnetic_order": "none", "formation_energy_with_spin_orbit_eV_per_atom": -2.248, "band_gap_with_spin_orbit_eV": 2.97, "least_direct_gap_with_spin_orbit_eV": 3.07, "dimensions_of_bonding": 3, "is_polar": false, "nearest_neighbours_Å": {"Pb–O": 2.17, "Ba–O": 2.49}, "neighbours": {"Ba1": "5 O at 2.49 to 3.08 Å", "Ba2": "7 O (6 at 2.70 to 2.85 and 1 at 3.21 Å)", "Pb": "3 O (1 at 2.17, 1 at 2.18 and 1 at 2.19 Å) [PbO₃ trigonal pyramid]", "O1": "1 Pb at 2.19 Å and 4 Ba at 2.55 to 3.08 Å", "O2": "1 Pb at 2.17 Å and 4 Ba (1 at 2.49, 1 at 2.82 and 2 at 2.85 Å)", "O3": "1 Pb at 2.18 Å and 4 Ba (3 at 2.54 to 2.85 and 1 at 3.21 Å)"}, "shortest_distances_of_other_pairs_Å": {"Ba–Pb": 3.48, "Ba–Ba": 3.61}, "lowest_mixture_of_other_formulas": [{"formula": "BaPbO2", "space_group": "P2_1/c", "share_of_atoms": 0.667, "formation_energy_eV_per_atom": -2.096, "structure_is_from": "our own calculations"}, {"formula": "BaO", "space_group": "Fm-3m", "share_of_atoms": 0.333, "formation_energy_eV_per_atom": -2.759, "structure_is_from": "the Materials Project"}], "energy_above_that_mixture_meV_per_atom": 42}, "structure": {"cell": {"a": 5.896, "b": 6.579, "c": 7.257, "alpha": 89.53, "beta": 106.11, "gamma": 95.79}, "sites": [["Ba", "2i", 0.104, 0.2623, 0.123], ["Ba", "2i", 0.195, 0.7877, 0.504], ["Pb", "2i", 0.4034, 0.2857, 0.7708], ["O", "2i", 0.1239, 0.4859, 0.7526], ["O", "2i", 0.1427, 0.0382, 0.8001], ["O", "2i", 0.3382, 0.2099, 0.4671]], "relaxed_in": "r²SCAN", "before_relaxation": {"source": "a calculated one from the Alexandria database", "space_group": "P-1", "cell": {"a": 6.152, "b": 6.695, "c": 7.266, "alpha": 90.08, "beta": 105.48, "gamma": 97.2}, "sites": [["Ba", "2i", 0.1055, 0.2638, 0.1264], ["Ba", "2i", 0.2015, 0.7938, 0.5032], ["Pb", "2i", 0.3886, 0.2967, 0.7654], ["O", "2i", 0.1137, 0.4884, 0.7479], ["O", "2i", 0.136, 0.041, 0.7955], ["O", "2i", 0.3515, 0.2089, 0.4636]]}}, "notes_on_the_results": {"notes": ["Through its 5 O, Ba1 shares a face with 1 Ba, edges with 4 Ba and 1 Pb, and corners with 4 Ba (Ba–O–Ba 109 to 175°) and 3 Pb. Through its 7 O, Ba2 shares faces with 2 Ba and 1 Pb, edges with 4 Ba and 1 Pb, and corners with 6 Ba and 2 Pb. Through its 3 O, Pb shares a face with 1 Ba, edges with 2 Ba, and corners with 5 Ba.", "The relaxed crystal is itself among the listed phases, one from Alexandria.", "No moments survive from a start with parallel spins.", "The band gap is indirect, from a point near k = (0.34, 0.23, 0.13) to a point near k = (0.01, −0.38, 0.33). The least direct gap lies at the zone-boundary point k = (0, 0.5, −0.5). Here k is in the reciprocal axes of the conventional cell."]}, "run_times": {"relaxation_and_ground_state": ["The learned potential PET-MAD, first guess at the structure, which DFT may not use (12 atoms): 17 s on 4 vCPUs (AMD EPYC).", "r²SCAN single point, 3 runs (12 atoms): from 7 s (24 k-points) to 93 s (160 k-points) on 4 vCPUs, summing to 2.3 min.", "r²SCAN relaxation (12 atoms, 48 k-points, 6 steps): 36 s on 4 vCPUs (Intel Xeon Platinum 8375C).", "r²SCAN single point with band energies, 2 runs (12 atoms, 45 k-points): 28 s (bands at 51 k-points) and 66 s (bands at 162 k-points) on 4 vCPUs.", "r²SCAN+SOC single point with band energies (12 atoms, 24 k-points, bands at 14 k-points): 48 s on 4 vCPUs (Intel Xeon Platinum 8124M).", "Together these used 22 vCPU-minutes."]}}